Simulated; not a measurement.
{"fragment": "SiBr2Cl", "formula": "SiBr2Cl", "face": "TiSi(210)", "about": "Part of a network of reactions for the thermal atomic layer deposition of TiSi on itself. The slab was cut from the crystal at rev-vdW-DF2's lattice (a = 6.520, b = 3.632, c = 4.994 Å), and is 8.2 Å thick, with its lowest 56% of atoms held and Si outermost. In rev-vdW-DF2 it had the lowest surface energy of 38 endings of 9 low-index faces that aren't polar, each in its smallest cell, at chemical potentials midway between those of the film's equilibria with its two neighbouring solids. In rev-vdW-DF2's tests of this slab with Cl, CO and an adatom, a finer k-mesh than the energies' moved an energy of adsorption by up to 0.005 eV (0.3%), a wider cell (where the site was the same) by 0.006 eV (0.4%), and more held layers by 0.03 eV (1.6%), where the percentages are of those energies' mean size.", "method": "Plane-wave PAW DFT. rev-vdW-DF2 made the structures and vibrations, from starts that learned potentials proposed, and r²SCAN+rVV10, optB88-vdW and RPBE are single points on those structures. optB88-vdW is close kin to rev-vdW-DF2, so their agreement shows little, and RPBE has no dispersion, so it binds large fragments too weakly. A star marks what is adsorbed. Each fragment is alone in its cell on a clean face, where a film that grows is crowded and rough. Energies are electronic, with no zero-point energy unless they say so. The slab is Ti32Si32, with its lowest 36 atoms held, in a cell of 0.97 nm² by 25 Å, with a dipole correction. Its k-mesh is 2×2 shifted for structures and 3×3 shifted for energies, which are extrapolated from a Gaussian smearing of 0.2 eV. Each energy had a search for lower electronic states. rev-vdW-DF2's also tested for a magnet, and the other methods have spin only where it found one. Free molecules and solids were relaxed in rev-vdW-DF2 too, in cells and meshes of their own, and each method has one cutoff for them and the slab. Atoms count as bonded within 1.22 times the sum of their covalent radii plus 0.1 Å, and hollows of different stacking aren't told apart. Wavenumbers are with the slab held still, so by the reduced mass the stretch of a bond to one of its atoms is too low, by up to about half where that atom is much the lighter.", "search": "The learned potential PET-MAD relaxed 112 starts, which were made by docking it at random sites. It then tried 64 changes to the lowest. Another learned potential relaxed 144 more starts. DFT relaxed 5 of the proposed structures.", "known_errors": ["Against 9 binding energies of H, O and small molecules on Ru, Rh and Ir, derived from measurements, the mean absolute error was 0.33 eV (29% of the mean size) in rev-vdW-DF2, 0.49 (43%) in r²SCAN+rVV10, 0.33 (29%) in optB88-vdW and 0.29 (25%) in RPBE. In rev-vdW-DF2, all of them were too strong. RPBE's error is mostly that of NH₃ and two alkanes, which it binds too weakly or not at all. In rev-vdW-DF2, 7 differences between them of over 0.2 eV (0.61 on average) were 25% off, and 100% had the right sign. So rev-vdW-DF2 missed our pass mark (0.2 eV and 25%, with differences under 50% off and 85% right in sign). Trends between faces are barely tested. No measured case had a halogen, a precursor or a large ligand, or was on Mo or a compound.", "A random 75 early fragments were searched again, about three times as hard and from another seed. In rev-vdW-DF2 that found a state over 0.1 eV lower (3% of a mean formation energy) in 6 of them, by at most 0.8 eV. The larger ones among them had had about 50 to 65 starts on PET-MAD, where later ones have 112."], "first_starts_that_became_something_else_on_PET-MAD": {"SiBrCl* + Br*": 10, "SiBr2* + Cl*": 3, "SiBr* + Br* + Cl*": 1}, "formation_energy_eV": {"reaction": "HCl(g) + SiH4(g) + 2 HBr(g) → SiBr2Cl* + 3.5 H2(g)", "rev-vdW-DF2": -4.2, "r²SCAN+rVV10": -4.17, "optB88-vdW": -4.29, "RPBE": -2.79, "range": "1.50 eV, 39% of their mean size (0.12 eV without RPBE)", "signs": "agree"}, "in_rev-vdW-DF2": {"bonded": "Si to 1 Ti; Br to 1 Ti (×2)", "bonds_to_the_slab_Å": {"Si2–Ti(s)": [2.49], "Br3–Ti(s)": [2.71], "Br4–Ti(s)": [2.65]}, "own_bonds_Å": {"Cl1–Si2": 2.1, "Si2–Br3": 2.47, "Si2–Br4": 2.47}, "bader_charge_e": -0.74, "bader_charges_e": {"Cl1": -0.73, "Si2": 1.13, "Br3": -0.57, "Br4": -0.57}, "work_function_eV": {"clean": 4.59, "with_it": 5.06}, "d_band_centre_of_the_bonded_atoms_when_clean_eV": 1.03, "largest_move_of_a_slab_atom_Å": 0.2, "wavenumbers_cm-1": "44 45 52 85 106 108 121 123 158 227 283 481", "poses_and_their_eV_above_it_on_the_structures_mesh": [["Si to 1 Ti; Br to 1 Ti (×2)", 0.0], ["Cl to 1 Ti; Si to 1 Ti; Br to 1 Ti", 0.06], ["Si to 1 Si and 1 Ti; Br to 1 Ti (×2)", 0.22]], "structure_Å": "Cl1 0.00 0.00 3.24; Si2 -1.13 -0.72 1.62; Br3 -1.50 -3.04 2.38; Br4 -3.36 0.08 2.34; Ti(s) -0.68 -0.51 -0.82; Ti(s) -1.30 -3.64 -0.25; Ti(s) -3.54 0.75 -0.22"}, "doubts": ["Some of these results are doubtful; see the notes after them."], "notes_on_the_results": {"doubts": ["In DFT 1 of its 5 starts didn't stay whole, and the lowest of those became SiBrCl* + Br*, so this minimum may be a high and short-lived one, whose energy is no guide to how strongly the face binds it."]}, "run_times": ["a search for a fragment's poses with the learned potential PET-MAD (68 atoms): 227 s on 16 vCPUs (AMD EPYC).", "relaxations with a learned potential, and not DFT (68 atoms): 15 s on one shared H100.", "rev-vdW-DF2 relaxation of a slab, 6 runs (64 to 68 atoms): 39 to 136 s each on 16 vCPUs (AMD EPYC, Intel Xeon).", "rev-vdW-DF2 single point on a slab, with a search for lower electronic states, 4 runs (64 to 68 atoms): 60 to 320 s each on 16 vCPUs (AMD EPYC, Intel Xeon).", "r²SCAN+rVV10 single point on a slab, with a search for lower electronic states, 2 runs (64 to 68 atoms): 98 to 346 s each on 16 vCPUs (AMD EPYC, Intel Xeon).", "optB88-vdW single point on a slab, with a search for lower electronic states, 2 runs (64 to 68 atoms): 29 to 72 s each on 16 vCPUs (AMD EPYC, Intel Xeon).", "RPBE single point on a slab, with a search for lower electronic states, 2 runs (64 to 68 atoms): 28 to 32 s each on 16 vCPUs (AMD EPYC, Intel Xeon).", "rev-vdW-DF2 force constants of an adsorbate by finite differences in the DFT code (68 atoms): 173 s on 16 vCPUs (AMD EPYC)."]}